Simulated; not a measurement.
{"material": "amorphous SiO₂/largely crystalline HfO₂ with an oxide layer of 50% La and 50% Tm", "family": "dipole layers between amorphous silica and largely crystalline hafnia", "design": {"dopant": "La", "codopant": "Tm", "share": 50}, "added_cations_1e14_per_cm2": {"La": 3.63, "Tm": 3.63}, "method": "Learned potentials made this structure. NEP89 quenched the two films, and PET-MAD relaxed them, and then, with every mass set to 25 u, melted the middle of the stack at 5000 K, held it at 3200 K for 4.5 ps, cooled it to 1400 K in 9 ps and then to 100 K, and relaxed it. r²SCAN in our DFT code at 500 eV (PAW, Γ point, dipole correction) then relaxed it for up to 12 steps, towards 0.12 eV/Å. Atoms tagged 0 stayed where the potentials put them, and those tagged 2 moved as one body. The undoped stacks' and crystalline oxides' values were calculated beforehand in our DFT code, with the same PAW files. A threshold shift is the vacuum step of a blank, which is the same stack with a layer of HfO₂, less this stack's. The learned potential is poor for open 4f shells, so it melted Lu in place of Tm, and only the DFT relaxation tells the two apart. There Tm is trivalent, with its 4f electrons held in the core, so their levels are left out of the gap.", "check_against_measurements": "This method missed its check: for six elements, differences between mean shifts were 0.32 V off, where 0.25 was allowed and predicting no change gives 0.44. That supports a large change's direction, and not its size. The other quantities are unchecked. No measured shift was compared for Tm.", "limits": "There is no silicon channel, gate metal or fixed charge, and the layer was put at the interface by hand. The potentials have no explicit long-range electrostatics. PET-MAD's energies favour large dipoles more than r²SCAN's do, so it probably exaggerates differences between layers. The slab's free faces can set its gap. The melt's height is fixed by an assumed volume for each oxide, which the added thickness mostly repeats.", "note": "This is one small glass. Its step scatters from glass to glass by 0.6 to 1.2 V, depending on the layer, so only the mean of many is a prediction. A state's shares are as our DFT code divides it among the atoms, and another division would give other shares.", "caution": "Some of these results are doubtful; see the notes after them.", "zero_of_the_shifts": "The blank only adds HfO₂ to HfO₂, which should shift nothing, yet its vacuum step lies 0.26 ± 0.05 V from that of the stack with no layer, for an unknown cause. So the zero of these shifts is unsure by about that much, and those from the blank were mostly more negative than the measured ones.", "threshold_shift_of_all_cells_V": {"mean": -0.441, "standard_error": 0.075, "cells": 128, "mean_from_the_stack_with_no_layer": -0.177}, "r2SCAN": {"vacuum_step_hafnia_less_silica_eV": -0.769, "slab_gap_eV": 3.78, "highest_filled_state_shares": {"O": 0.96, "Si": 0.0, "Hf": 0.04, "La": 0.0, "Tm": 0.0}, "lowest_empty_state_shares": {"O": 0.44, "Si": 0.03, "Hf": 0.02, "La": 0.24, "Tm": 0.27}, "threshold_shift_V": -0.875, "largest_force_left_eV_per_angstrom": 0.054, "dopants": {"La": {"effective_coordination_number": 5.19, "oxygen_bond_angstrom": 2.441, "share_of_its_oxygens_on_Si": 0.64, "share_of_its_oxygens_on_Hf": 0.59}, "Tm": {"effective_coordination_number": 4.96, "oxygen_bond_angstrom": 2.206, "share_of_its_oxygens_on_Si": 0.72, "share_of_its_oxygens_on_Hf": 0.33}}, "Si_O_Si_bridges": 37, "oxygens_on_one_Si": 22, "O_O_bonds": 0}, "structure_from_the_learned_potentials": {"cell_angstrom": [10.5, 10.5, 29.0], "elements": "O O O O O O Si Si Si O O O Si O Si Si Si Si O O O O O Si O O O Si O O Si O O O Si O O O Si O O Si O O O O O Si Si O Si O O O O O Si O O Si O Si O Si Si Si O O Si O O O O Hf Hf O Hf Hf O O Hf O O O Hf O O O O O O O Hf O Hf O O O O O Hf Hf O O O Hf Hf Hf O Hf O Hf O O O Hf O Hf O O O O O Hf O O O O O Hf O O Hf O Hf O O O Hf O O Hf Hf O O O O O La La O O O O Tm Tm La Tm La O O Tm O O", "tags": "11001100000011010001100001110101101101101100000100001011100001010101011112222112122221212122212121222122211211112112121221211112221211111111221211111111111111111111", "positions_angstrom": [[7.392, 0.951, 15.462], [5.112, 1.176, 12.442], [2.245, 6.961, 5.857], [9.739, 0.756, 5.07], [0.658, 1.208, 10.832], [6.419, 10.327, 10.51], [4.377, 3.445, 6.638], [8.325, 4.834, 6.418], [2.793, 5.748, 6.785], [3.972, 4.904, 6.006], [1.731, 2.239, 8.708], [9.006, 8.667, 5.398], [5.318, 4.258, 13.894], [4.64, 9.192, 12.116], [6.05, 4.673, 8.646], [5.895, 10.263, 12.095], [5.438, 9.182, 6.474], [8.047, 7.608, 6.195], [8.058, 1.578, 6.841], [2.686, 9.596, 15.447], [3.585, 7.956, 10.129], [2.16, 9.079, 7.607], [0.265, 2.458, 6.647], [9.608, 6.411, 8.429], [4.755, 3.789, 8.198], [7.037, 4.192, 9.815], [2.921, 5.562, 10.619], [0.638, 10.142, 11.06], [3.973, 8.956, 5.799], [7.451, 8.745, 18.074], [6.451, 1.424, 6.718], [9.85, 0.029, 14.691], [1.93, 1.594, 16.36], [10.213, 9.863, 7.277], [0.761, 6.572, 14.962], [3.024, 2.342, 11.11], [1.187, 9.284, 5.2], [5.441, 6.047, 9.498], [3.109, 0.521, 16.227], [9.506, 5.06, 7.531], [9.342, 6.168, 10.012], [3.662, 1.967, 12.568], [5.422, 9.258, 8.117], [1.712, 4.614, 7.257], [3.032, 2.526, 6.524], [6.487, 8.022, 6.068], [5.645, 2.652, 6.006], [3.803, 6.434, 9.632], [9.346, 2.083, 5.98], [3.34, 6.514, 8.097], [2.411, 8.58, 6.071], [6.914, 4.845, 7.265], [6.984, 9.666, 13.116], [8.411, 7.38, 7.804], [0.394, 9.332, 9.728], [9.267, 0.582, 17.262], [1.583, 2.461, 10.334], [0.404, 7.352, 8.2], [8.251, 6.157, 5.481], [1.647, 2.975, 7.279], [6.047, 0.08, 5.915], [3.574, 9.327, 10.908], [5.942, 1.275, 8.251], [8.997, 0.987, 15.641], [10.173, 9.781, 5.656], [5.474, 0.008, 9.17], [8.738, 3.546, 5.497], [3.977, 0.012, 9.862], [0.667, 8.96, 8.221], [6.27, 5.042, 12.853], [2.13, 9.631, 11.622], [1.096, 8.805, 17.789], [2.007, 6.576, 16.026], [2.109, 4.482, 22.398], [9.106, 4.476, 22.404], [0.357, 0.341, 22.106], [0.362, 7.066, 23.499], [7.559, 4.126, 19.3], [3.636, 10.184, 17.544], [7.36, 5.592, 22.119], [6.949, 7.862, 19.908], [7.36, 0.342, 22.113], [5.612, 5.922, 23.93], [0.342, 3.063, 21.915], [3.858, 1.813, 23.499], [9.486, 2.573, 15.611], [2.107, 0.673, 23.916], [6.288, 0.76, 17.819], [5.606, 3.11, 23.883], [6.675, 3.771, 17.503], [2.117, 8.366, 23.862], [3.876, 8.315, 21.91], [0.354, 1.814, 23.498], [3.699, 1.623, 19.391], [3.867, 7.068, 23.498], [4.24, 3.392, 17.197], [9.113, 8.363, 23.876], [4.047, 3.393, 13.322], [2.113, 5.926, 23.922], [2.101, 3.113, 23.865], [5.613, 9.728, 22.394], [0.43, 8.638, 19.621], [9.109, 0.668, 23.924], [3.862, 0.342, 22.104], [5.617, 8.364, 23.874], [7.965, 0.297, 18.779], [3.867, 3.541, 19.337], [5.612, 4.477, 22.407], [2.042, 9.786, 20.29], [5.936, 2.224, 16.441], [1.213, 4.049, 17.931], [8.472, 6.982, 17.145], [5.604, 0.668, 23.922], [3.664, 8.192, 18.92], [5.488, 6.851, 20.527], [7.356, 1.814, 23.506], [4.499, 1.068, 15.583], [9.108, 9.727, 22.397], [2.357, 4.623, 20.257], [9.115, 5.92, 23.928], [3.866, 3.064, 21.918], [4.013, 5.578, 18.453], [3.864, 5.59, 22.114], [2.842, 8.176, 17.044], [8.699, 6.444, 12.78], [5.632, 4.066, 20.139], [7.185, 5.911, 15.959], [9.1, 3.111, 23.882], [7.354, 3.061, 21.921], [2.111, 9.732, 22.39], [9.194, 4.662, 17.9], [0.359, 5.589, 22.113], [3.561, 6.597, 20.119], [9.07, 9.612, 20.12], [0.306, 5.339, 19.285], [9.238, 4.665, 20.344], [8.432, 2.236, 19.129], [6.379, 3.33, 14.73], [5.418, 5.531, 16.935], [5.812, 9.646, 20.183], [0.356, 8.313, 21.913], [7.365, 7.068, 23.505], [3.884, 10.199, 19.582], [7.366, 8.312, 21.916], [4.817, 7.479, 16.555], [8.139, 8.359, 15.589], [2.524, 1.259, 13.462], [1.508, 6.934, 19.866], [0.828, 5.774, 11.523], [6.154, 9.36, 15.928], [0.763, 3.764, 10.775], [7.058, 6.19, 18.573], [0.609, 7.922, 14.074], [4.547, 5.091, 15.096], [10.063, 2.728, 17.658], [8.856, 8.565, 13.58], [2.422, 3.867, 15.741], [1.27, 10.082, 13.895], [8.454, 4.753, 14.492], [10.201, 9.682, 12.246], [9.881, 6.289, 15.795], [7.346, 5.792, 11.098], [9.682, 7.093, 18.872], [0.927, 5.229, 14.023]]}, "structure_after_r2SCAN": {"cell_angstrom": [10.5, 10.5, 29.0], "elements": "O O O O O O Si Si Si O O O Si O Si Si Si Si O O O O O Si O O O Si O O Si O O O Si O O O Si O O Si O O O O O Si Si O Si O O O O O Si O O Si O Si O Si Si Si O O Si O O O O Hf Hf O Hf Hf O O Hf O O O Hf O O O O O O O Hf O Hf O O O O O Hf Hf O O O Hf Hf Hf O Hf O Hf O O O Hf O Hf O O O O O Hf O O O O O Hf O O Hf O Hf O O O Hf O O Hf Hf O O O O O La La O O O O Tm Tm La Tm La O O Tm O O", "tags": "11001100000011010001100001110101101101101100000100001011100001010101011112222112122221212122212121222122211211112112121221211112221211111111221211111111111111111111", "positions_angstrom": [[7.574, 1.156, 15.309], [5.292, 1.332, 12.3], [2.245, 6.961, 5.857], [9.739, 0.756, 5.07], [0.827, 1.263, 10.873], [6.466, 10.285, 10.455], [4.377, 3.445, 6.638], [8.325, 4.834, 6.418], [2.793, 5.748, 6.785], [3.972, 4.904, 6.006], [1.731, 2.239, 8.708], [9.006, 8.667, 5.398], [5.459, 4.421, 13.761], [4.664, 9.355, 12.155], [6.05, 4.673, 8.646], [5.974, 10.357, 12.045], [5.438, 9.182, 6.474], [8.047, 7.608, 6.195], [8.058, 1.578, 6.841], [2.944, 9.765, 15.251], [3.812, 8.027, 10.108], [2.16, 9.079, 7.607], [0.265, 2.458, 6.647], [9.608, 6.411, 8.429], [4.755, 3.789, 8.198], [7.053, 4.217, 9.806], [2.959, 5.699, 10.639], [0.7, 10.2, 11.008], [3.973, 8.956, 5.799], [7.63, 8.974, 17.91], [6.451, 1.424, 6.718], [10.004, 0.134, 14.6], [2.086, 1.732, 16.176], [10.213, 9.863, 7.277], [0.954, 6.743, 14.85], [3.173, 2.494, 11.002], [1.187, 9.284, 5.2], [5.474, 6.066, 9.439], [3.309, 0.713, 16.021], [9.506, 5.06, 7.531], [9.385, 6.177, 9.998], [3.834, 2.104, 12.447], [5.422, 9.258, 8.117], [1.712, 4.614, 7.257], [3.032, 2.526, 6.524], [6.487, 8.022, 6.068], [5.645, 2.652, 6.006], [3.862, 6.495, 9.616], [9.346, 2.083, 5.98], [3.34, 6.514, 8.097], [2.411, 8.58, 6.071], [6.914, 4.845, 7.265], [7.065, 9.746, 13.055], [8.411, 7.38, 7.804], [0.366, 9.397, 9.696], [9.388, 0.724, 17.156], [1.684, 2.538, 10.326], [0.404, 7.352, 8.2], [8.251, 6.157, 5.481], [1.647, 2.975, 7.279], [6.047, 0.08, 5.915], [3.643, 9.38, 10.903], [5.942, 1.275, 8.251], [9.171, 1.116, 15.542], [10.173, 9.781, 5.656], [5.487, 0.011, 9.157], [8.738, 3.546, 5.497], [4.002, 0.079, 9.856], [0.667, 8.96, 8.221], [6.313, 5.244, 12.694], [2.158, 9.588, 11.547], [1.343, 9.1, 17.56], [2.201, 6.77, 15.898], [2.391, 4.76, 22.161], [9.388, 4.754, 22.167], [0.64, 0.618, 21.869], [0.645, 7.343, 23.262], [7.834, 4.314, 19.082], [3.873, 10.402, 17.334], [7.642, 5.869, 21.882], [7.235, 8.049, 19.717], [7.642, 0.62, 21.876], [5.894, 6.2, 23.693], [0.624, 3.34, 21.678], [4.141, 2.09, 23.262], [9.718, 2.684, 15.502], [2.39, 0.95, 23.679], [6.424, 0.985, 17.669], [5.888, 3.388, 23.647], [6.956, 3.982, 17.277], [2.4, 8.643, 23.625], [4.158, 8.592, 21.674], [0.636, 2.092, 23.261], [3.832, 1.867, 19.174], [4.149, 7.346, 23.262], [4.501, 3.616, 17.052], [9.395, 8.641, 23.639], [4.194, 3.522, 13.225], [2.395, 6.204, 23.685], [2.383, 3.39, 23.628], [5.895, 10.005, 22.158], [0.68, 8.881, 19.381], [9.391, 0.945, 23.687], [4.144, 0.62, 21.867], [5.899, 8.642, 23.637], [8.059, 0.499, 18.699], [4.092, 3.776, 19.17], [5.894, 4.754, 22.17], [2.311, 10.033, 20.051], [6.141, 2.437, 16.296], [1.514, 4.209, 17.726], [8.634, 7.287, 16.956], [5.886, 0.945, 23.685], [3.958, 8.454, 18.718], [5.743, 7.104, 20.331], [7.639, 2.092, 23.269], [4.673, 1.33, 15.395], [9.39, 10.004, 22.16], [2.59, 4.889, 20.05], [9.398, 6.198, 23.691], [4.149, 3.341, 21.681], [4.261, 5.822, 18.272], [4.146, 5.867, 21.877], [3.073, 8.384, 16.868], [8.867, 6.502, 12.701], [5.894, 4.289, 19.9], [7.398, 6.143, 15.777], [9.382, 3.388, 23.645], [7.637, 3.338, 21.684], [2.393, 10.009, 22.154], [9.495, 4.75, 17.692], [0.641, 5.866, 21.876], [3.813, 6.867, 19.903], [9.329, 9.838, 19.915], [0.554, 5.558, 19.01], [9.497, 4.942, 20.112], [8.648, 2.415, 18.982], [6.568, 3.518, 14.553], [5.643, 5.745, 16.753], [6.135, 9.935, 19.963], [0.639, 8.591, 21.676], [7.647, 7.345, 23.269], [4.161, 10.462, 19.357], [7.648, 8.59, 21.679], [5.031, 7.679, 16.362], [8.268, 8.626, 15.454], [2.718, 1.344, 13.311], [1.764, 7.18, 19.551], [0.858, 5.855, 11.529], [6.264, 9.604, 15.713], [0.833, 3.816, 10.772], [7.329, 6.386, 18.387], [0.82, 8.033, 13.88], [4.713, 5.281, 14.946], [10.363, 2.795, 17.551], [8.993, 8.631, 13.478], [2.636, 4.026, 15.595], [1.412, 10.217, 13.788], [8.693, 4.834, 14.488], [10.234, 9.8, 12.178], [10.056, 6.575, 15.66], [7.41, 5.875, 11.023], [9.921, 7.33, 18.624], [1.061, 5.343, 13.985]]}, "notes_on_the_results": {"known_limit": "Where our DFT code holds a lanthanide's 4f shell in the core, it uses pslibrary's PAW files with an added f projector. That projector was set by agreement with VASP, so a repeat in VASP isn't wholly independent. "}, "run_times": ["melt and quench of 2 cells with the learned potential PET-MAD, 64 runs (164 atoms): 2,121 to 5,505 s each on 4 vCPUs (AMD EPYC, Intel Xeon).", "r²SCAN relaxation in our DFT code, 128 runs (164 atoms): 119 to 1,366 s each on 16 vCPUs (AMD EPYC, Intel Xeon).", "HSE06 single point in our DFT code, 4 runs (164 atoms): 464 to 1,400 s each on 16 vCPUs (AMD EPYC, Intel Xeon)."]}